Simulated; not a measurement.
{"property": "capture of carriers at a defect's level", "host": "α-quartz SiO₂", "formula": "SiO2", "space_group": "P3_221", "defect": "C on a site of O next to Hf on a site of Si", "symbol": "C_O–Hf_Si", "level": "(0/-1)", "method": "Every value is calculated by DFT, and not measured, in our plane-wave PAW DFT code. Each is under its method's name: the screened hybrid HSE06; DD-r²SCAN, which is r²SCAN with a share of 1/ε∞ = 0.417 of unscreened exact exchange; the middle-range hybrid HISS; or plain r²SCAN, whose gap is too narrow. The cell has 144 sites, on r²SCAN's lattice, with one mean-value k-point and smooth cutoffs centred on 510 eV (HSE06 and HISS) and 540 eV (DD-r²SCAN and r²SCAN). Each charge's start came from a search of many sites, shapes and spins in r²SCAN and HSE06, on an earlier build. HSE06 relaxed those starts. To find two states that a downhill path joins, one charge's structure is then given the other charge and relaxed. Each method relaxed both states at those spins, and followed each along the line through the minima, with closed shells kept unpolarised. Lower electronic states were searched for at both minima's structures, and not at the other points. The points take a looser SCF tolerance than the default, which moved a test's energy by under 0.2 meV. Where the carrier leaves its orbital on the defect, the difference of the two curves is extended as a straight line. Levels have Kumagai and Oba's correction (Phys. Rev. B 89, 195205), and count from that method's own band edges. The ions beyond the cell are added, as a second vibration that a point charge displaces, to the relaxation energies, Huang–Rhys factors, light, barriers and cross-sections. Cross-sections follow Alkauskas, Yan and Van de Walle (Phys. Rev. B 90, 075202), on each method's anharmonic curves. All take HSE06's electron–phonon coupling with the bands within 26 meV of the edge, uncorrected for the cell's charge, and a point charge's Sommerfeld factor at HSE06's harmonic mean mass. That analysis is by our own code. There is no spin–orbit coupling, dispersion term, vibrational entropy or narrowing of the gap by vibrations.", "lab_check": {"result": "This kind missed most of the marks that were set before it was compared with measurements. Only its levels passed. The figures are HSE06's, mostly for Si, Ge and GaN, and no gate oxide or silicon nitride was checked.", "levels": "Passed in HSE06 and DD-r²SCAN, and missed in the other two. 55 of 57 were found, and missed by 0.13 eV on average (10% of the gap), and by up to 0.67. DD-r²SCAN's missed by 0.13, HISS's by 0.18 and r²SCAN's by 0.28. Differences within a host missed by 0.14 eV, which is 90% of their mean size, though those over 0.2 eV had the right sign in 93% of pairs. The only three in oxides (Ga₂O₃ and ZnO) were all about 0.4 eV too shallow (34 to 71% of their depth). HSE06's gaps of GaN and AlN are 8% too narrow, and the other hybrids' 5 to 16% too wide. Oxides' gaps may be further off.", "relaxation_energies": "Missed. 20 were too large by 0.17 eV on average (53% of the measured mean), as an offset and not a factor, and the other hybrids' were larger still. In GaN about 0.07 eV of that comes from how the measured ones are defined. Changes within a host were good to 28%, and those over 0.1 eV had the right sign in 96% of pairs. Ten phonon energies were 37% too low, largely as they leave out the ions beyond the cell.", "light": "Missed. All 16 energies were too low, by 0.45 eV on average (17%; DD-r²SCAN's missed by 12% and HISS's by 11%) and by up to 1.3 in ZnO, though changes over 0.2 eV within a host all had the right sign. Ten widths in GaN were within 11% on average, but their order was unreliable.", "cross_sections": "Missed badly. 30 of 44 got a value. The 16 that release under three times their relaxation energy were off by a median factor of 10, and by up to 10⁵. The other 14 were off by a median factor of about 6,000, and by up to 10¹⁰ or more, nearly all too low, as were all 7 at attractive centres.", "barriers": "Missed. The cross-sections' own had a value for only 11, which missed by 0.02 eV on average, or as much as their size. Of the 16 classical barriers on the curves, 8 were under 0.1 eV, and the rest were 0.12 to 2.3 eV. So a high barrier or a small cross-section here doesn't show that the real capture is slow."}, "known_error": "A random sample, of 69 levels of 25 defects, was repeated in HSE06 in a cell about twice as large, at one k-point. In gaps over 2 eV the levels moved by 0.3% of the gap on average, the relaxation energies by 1.5% of their mean and the barriers by 5% of theirs. In narrower gaps those were 1.3%, 7% and 27%, the last mostly in a few cases. Cross-sections typically moved under twofold, but at worst by over 10⁵ (in Ge). By the later, fuller set of those repeats, about one in nine distances between the minima, and one in seven Huang–Rhys factors, moved by 10% or more. Searching 26 crossings in all coordinates changed their barriers by about 20% of their mean, and lowered 5 by over 0.1 eV. In a small cell, VASP's HSE06 repeated 172 sums of the two relaxation energies to 0.3% of their mean in the wider gaps, and to 0.5% in the narrower. In one more it ended in another electronic state, and was 55% higher. A barrier that rests on an extended curve is rough. Searching 61 defects again, with three times the random moves, found a lower state at 7 of their 183 stable charges (4%).", "definitions": "Q is the mass-weighted distance along the straight line from the higher charge's minimum (x = 0) to the lower's (x = 1). A charge's relaxation energy is its energy at the other's structure above its own minimum. Its phonon energy is from the cell's curvature along Q about that minimum, and its Huang–Rhys factor counts the phonons in its relaxation. A barrier on the curves is the least classical energy at which the two states meet, with the carrier at its band's edge. Tunnelling or a crossing off the line can make a real activation energy far lower, and a repulsive centre's field adds to it. Marcus's is (released − λ)²/4λ, for the mean relaxation energy λ, where the two are within twofold. A capture is inverted if it releases more than the final charge's relaxation energy. Light's energies are vertical ones, between the level and that band's edge. They're given where they lie in the gap and both charges keep the carrier on the defect, and don't show that it glows. A width is at half height, for a Gaussian. It takes one vibration along the line for all those in the cell, and so is narrower than they would give wherever soft and stiff ones both take part. A cross-section is for direct capture by many phonons alone, into one final structure, and is the coefficient over √(3kT/m), with the density-of-states mass. It leaves out capture through excited or hydrogen-like states, other vibrations, Auger capture and light, so a real one can be far larger. The carrier is taken to be in its band, though many oxides trap holes by themselves. A host's atom between the sites, with an empty site beside it, has sometimes just swung aside by about 1 Å, with its bonds whole. A small v is a vacancy.", "notes_with_values_in_HSE06_unless_they_name_another_method": ["Some of these results are doubtful; see the notes after them."], "band_gap_eV": {"HSE06": 7.82, "DD-r²SCAN": 10.58, "HISS": 8.97, "r²SCAN": 6.61}, "level_above_valence_band_eV": {"HSE06": 5.08, "DD-r²SCAN": 6.98, "HISS": 5.93, "r²SCAN": 4.18}, "distance_between_the_minima_u½Å": {"HSE06": 4.23, "DD-r²SCAN": 4.08, "HISS": 4.2, "r²SCAN": 3.96}, "longest_move_of_an_atom_Å": {"HSE06": 0.33, "DD-r²SCAN": 0.3, "HISS": 0.32, "r²SCAN": 0.3}, "part_of_each_relaxation_energy_from_ions_beyond_the_cell_eV": 0.33, "states": [{"charge": 0, "net_spin_μB": 2, "structure_in_HSE06": "One C lies on a 2-fold site of O, with 1 Si at 1.80 Å and 1 Hf at 2.11 Å. One Hf lies 0.51 Å from a 4-fold site of Si, with 3 O at 1.91 to 1.92 Å and 1 C at 2.11 Å. Those two atoms are 2.11 Å apart.", "relaxation_energy_eV": {"HSE06": 1.12, "DD-r²SCAN": 1.15, "HISS": 1.16, "r²SCAN": 1.07}, "phonon_energy_meV": {"HSE06": 20, "DD-r²SCAN": 20, "HISS": 20, "r²SCAN": 20}, "Huang_Rhys_factor": {"HSE06": 43.0, "DD-r²SCAN": 43.0, "HISS": 44.0, "r²SCAN": 39.0}}, {"charge": -1, "net_spin_μB": 1, "structure_in_HSE06": "One C lies 0.42 Å from a 2-fold site of O, with 1 Si at 1.74 Å and 1 Hf at 2.03 Å. One Hf lies on a 4-fold site of Si, with 3 O at 1.95 to 1.96 Å and 1 C at 2.03 Å. Those two atoms are 2.03 Å apart.", "relaxation_energy_eV": {"HSE06": 1.15, "DD-r²SCAN": 1.18, "HISS": 1.19, "r²SCAN": 1.1}, "phonon_energy_meV": {"HSE06": 20, "DD-r²SCAN": 21, "HISS": 20, "r²SCAN": 20}, "Huang_Rhys_factor": {"HSE06": 44.0, "DD-r²SCAN": 43.0, "HISS": 45.0, "r²SCAN": 40.0}}], "electron_capture": {"reaction": "C_O–Hf_Si(0) + e⁻ → C_O–Hf_Si(-1)", "centre": "neutral", "energy_released_eV": {"HSE06": 2.74, "DD-r²SCAN": 3.6, "HISS": 3.04, "r²SCAN": 2.43}, "barrier_rests_on_an_extended_curve_in": "HSE06, DD-r²SCAN, HISS and r²SCAN", "Marcus's_barrier_eV": {"HSE06": 0.57, "DD-r²SCAN": 1.27, "HISS": 0.75, "r²SCAN": 0.42}, "emitted_light_eV": {"HSE06": 1.59, "DD-r²SCAN": 2.42, "HISS": 1.86, "r²SCAN": 1.33}, "its_width_at_0_K_eV": {"HSE06": 0.56, "DD-r²SCAN": 0.57, "HISS": 0.57, "r²SCAN": 0.56}, "absorbed_light_that_frees_the_carrier_eV": {"HSE06": 3.86, "DD-r²SCAN": 4.75, "HISS": 4.2, "r²SCAN": 3.5}, "doubts_on_the_cross_section": "With the coupling at C_O–Hf_Si(0) instead, HSE06 gives 5.9e-21 cm².", "direct_multiphonon_cross_section_at_300_K_cm²": {"HSE06": 4.1e-19, "DD-r²SCAN": 9.4e-24, "HISS": 2.2e-20, "r²SCAN": 6.6e-18}, "its_range_among_the_hybrids_in_decades": 4.6, "in_HSE06": {"coupling_eV_per_u½Å": 0.027, "coupling_taken_at": "C_O–Hf_Si(-1)", "Sommerfeld_factor_at_300_K": 1.0, "coefficient_at_300_K_cm³_per_s": 6.8e-12, "cross_section_cm²": {"150 K": 1.2e-19, "450 K": 1.5e-18}, "its_activation_energy_near_300_K_eV": 0.07}}, "hole_capture": {"reaction": "C_O–Hf_Si(-1) + h⁺ → C_O–Hf_Si(0)", "centre": "attractive", "energy_released_eV": {"HSE06": 5.08, "DD-r²SCAN": 6.98, "HISS": 5.93, "r²SCAN": 4.18}, "barrier_rests_on_an_extended_curve_in": "HSE06, DD-r²SCAN, HISS and r²SCAN", "barrier_on_the_curves_eV": {"HSE06": "over 2.5", "DD-r²SCAN": "over 2.5", "HISS": "over 2.5", "r²SCAN": "over 2.5"}, "Marcus's_barrier_eV": {"HSE06": "over 2.5", "DD-r²SCAN": "over 2.5", "HISS": "over 2.5", "r²SCAN": 2.2}, "emitted_light_eV": {"HSE06": 3.96, "DD-r²SCAN": 5.83, "HISS": 4.78, "r²SCAN": 3.11}, "its_width_at_0_K_eV": {"HSE06": 0.55, "DD-r²SCAN": 0.56, "HISS": 0.56, "r²SCAN": 0.55}, "absorbed_light_that_frees_the_carrier_eV": {"HSE06": 6.23, "DD-r²SCAN": 8.16, "HISS": 7.12, "r²SCAN": 5.28}, "doubts_on_the_cross_section": "In HSE06 the capture releases over three times its relaxation energy, where one vibration gives far too little, and other routes usually take over. An attractive centre often captures much faster through its hydrogen-like states.", "direct_multiphonon_cross_section_at_300_K_cm²": {"HSE06": "under 1e-24", "DD-r²SCAN": "under 1e-24", "HISS": "under 1e-24", "r²SCAN": "under 1e-24"}, "in_HSE06": {"coupling_eV_per_u½Å": 0.011, "coupling_taken_at": "C_O–Hf_Si(0)", "Sommerfeld_factor_at_300_K": 63.0}}, "agreement_between_methods": {"the_level_lies": {"in the gap's upper half": "HSE06, DD-r²SCAN, HISS and r²SCAN"}, "the_lower_barrier_on_the_curves_is": {"the electron's": "HSE06, DD-r²SCAN, HISS and r²SCAN"}, "the_electron's_capture_is": {"inverted": "HSE06, DD-r²SCAN, HISS and r²SCAN"}, "the_hole's_capture_is": {"inverted": "HSE06, DD-r²SCAN, HISS and r²SCAN"}, "range_of_λ_among_the_hybrids_as_percent_of_its_mean": 3}, "atoms_in_HSE06": {"orbital_that_takes_the_carrier": "By Löwdin's projections at x = 0.5 and one k-point, which can make like atoms differ, it has 70% on C1 (mostly p) and 15% on Hf1 (mostly d), and 0% on the half of the atoms that is furthest from the defect.", "bonds_and_near_distances_that_change_most_Å_from_0_to_-1": ["C1–Hf1 2.112 → 2.028", "Si1–C1 1.795 → 1.744", "O2–Hf1 1.921 → 1.961", "O4–Si1 1.620 → 1.656", "O1–Hf1 1.913 → 1.948", "Si1–O5 1.622 → 1.656"], "columns": "atom | place at x = 0, in Å from the defect's middle | move to x = 1, in Å | moments at x = 0 and 1, in μB | Bader charges likewise", "nearest_atoms": ["C1 | 0.66 -0.37 0.74 | 0.08 0.21 0.24 | 1.40 0.63 | -1.29 -1.81", "Hf1 | -0.66 0.37 -0.74 | 0.16 -0.09 0.17 | 0.20 0.14 | 2.61 2.49", "Si1 | 1.27 -1.93 1.40 | -0.02 0.14 -0.05 | 0.17 0.10 | 3.26 3.21", "O1 | -1.62 1.70 0.24 | 0.04 0.02 -0.08 | 0.02 0.01 | -1.51 -1.54", "O2 | -1.65 -1.18 -1.27 | 0.06 -0.04 0.08 | 0.02 0.00 | -1.50 -1.54", "O3 | 0.66 0.90 -2.04 | 0.06 -0.06 0.05 | 0.03 0.02 | -1.50 -1.53", "O4 | 1.26 -3.01 0.19 | -0.01 0.09 -0.05 | 0.03 0.01 | -1.67 -1.69", "O5 | 0.27 -2.44 2.56 | 0.01 0.00 -0.05 | 0.03 0.03 | -1.67 -1.68"]}, "curves_in_HSE06": {"columns": "x | Q in u½Å | the cell's energy in eV above its own minimum, of C_O–Hf_Si(0) | of C_O–Hf_Si(-1). Brackets mark a point that the curve leaves out, as one charge's electrons are changing their state there or before it, and a dash one that wasn't obtained.", "points": ["-1.70 | -7.21 | 2.606 | –", "-1.26 | -5.35 | 1.407 | –", "-0.84 | -3.55 | 0.608 | (2.747)", "-0.41 | -1.75 | 0.146 | 1.629", "0.00 | 0.00 | 0.000 | 0.815", "0.25 | 1.06 | 0.051 | 0.459", "0.50 | 2.12 | 0.202 | 0.205", "0.75 | 3.17 | 0.449 | 0.051", "1.00 | 4.23 | 0.790 | 0.000", "1.41 | 5.98 | 1.556 | 0.144", "1.84 | 7.78 | 2.605 | 0.611", "2.26 | 9.56 | 3.891 | 1.416", "2.68 | 11.35 | (5.475) | 2.618"]}, "host_crystal": {"primitive_cell_Å": ["4.9192 0.0000 0.0000", "-2.4596 4.2602 0.0000", "0.0000 0.0000 5.4160"], "supercell_matrix": [[-2, 1, 0], [-2, -3, 0], [2, 1, 2]], "nearest_image_Å": 13, "means_over_directions_in_r²SCAN": {"optical_permittivity": 2.4, "static_permittivity": 4.5, "mean_longitudinal_optical_phonon_meV": 124}, "masses_of_one_band_and_valley_in_HSE06": {"electron": {"density_of_states": 0.49, "harmonic_mean": 0.49}, "hole": {"density_of_states": 4.2, "harmonic_mean": 3.0}}}, "notes_on_the_results": {"notes_with_values_in_HSE06_unless_they_name_another_method": ["This C_O–Hf_Si(-1) lies 1.01 eV above the lowest that was found at that charge, which is no longer the defect as it's named. The level between the two charges' lowest states is at 4.07 eV from the valence band's edge.", "In the search for starts this pair at 0 lay above its separated parts at every Fermi level, so there it isn't bound, and would last only while they can't move.", "A level that involves a strongly relaxed state can depend on the cell. "]}, "run_times": ["HSE06 relaxation and search for lower electronic states in our DFT code, 4 runs (144 atoms): 28 to 32 s each on one H100.", "HSE06 in our DFT code: both charges' relaxations, the points of both curves, and the searches for lower electronic states (144 atoms): 195 s on one H100.", "HSE06 relaxation of the perfect supercell, and band edges in the primitive cell, in our DFT code (144 atoms): 15 s on one H200.", "HSE06 electron–phonon couplings with the band edges in our DFT code (144 atoms): 148 s on one H100.", "DD-r²SCAN in our DFT code: both charges' relaxations, the points of both curves, and the searches for lower electronic states (144 atoms): 343 s on one H100.", "DD-r²SCAN relaxation of the perfect supercell, and band edges in the primitive cell, in our DFT code (144 atoms): 14 s on one H200.", "HISS in our DFT code: both charges' relaxations, the points of both curves, and the searches for lower electronic states (144 atoms): 270 s on one H100.", "HISS relaxation of the perfect supercell, and band edges in the primitive cell, in our DFT code (144 atoms): 24 s on one H200.", "r²SCAN in our DFT code: both charges' relaxations, the points of both curves, and the searches for lower electronic states (144 atoms): 1,046 s on 32 vCPUs (AMD EPYC 9755).", "r²SCAN relaxation of the perfect supercell, and band edges in the primitive cell, in our DFT code (144 atoms): 10 s on 32 vCPUs (AMD EPYC)."]}